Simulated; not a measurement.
{"formula": "Ta3SiN4", "space_group": "Pm-3m", "property": "surface energy and work function", "of": {"face": "(2 1 0)", "terminations": ["TaSiN2, with Ta2N2 at 0.98 Å beneath it as cut", "Ta2N2, with TaSiN2 at 0.98 Å beneath it as cut"]}, "method": {"name": "r²SCAN on a slab", "program": "dft", "known_error": "In our r²SCAN tests, work functions were 0.2 eV too low on average and up to 0.7 (37 faces of 16 crystals), and five elements' mean surface energies within 21% of measurement; compounds' are untested."}, "notes": ["The surface stress is rough: in our test on one face of a metal, it went from 0.8 to 1.9 N/m with the mesh and the thickness.", "The cut breaks 23.2 Ta–Si (3.11 Å), 23.2 Ta–Ta (3.11 Å), 20.9 Ta–N (2.20 Å) and 7.0 Si–N (2.20 Å) bonds per nm², for the two new faces together.", "The slab's two sides differ, so its energy and stress are their means, and any pair of numbers is in the order of the terminations.", "The slab is bare and stoichiometric. A learned potential (PET-OMat) chose its cut and starting positions, from which r²SCAN relaxed it, with its middle held. A reconstruction may have been missed, and no other thickness was tried.", "The values leave out spin–orbit coupling."], "caution": "Some of these results are doubtful; see the notes after them.", "structure": {"cell": {"a": 4.391}, "sites": [["Ta", "3c", 0, 0.5, 0.5], ["Si", "1a", 0, 0, 0], ["N", "1b", 0.5, 0.5, 0.5], ["N", "3d", 0.5, 0, 0]], "relaxed_in": "r²SCAN", "starting_structure": "an ordered model of a disordered alloy, made by putting other elements into a structure from the Materials Project or the Crystallography Open Database and relaxing it with the learned potential PET-OMat", "slab": {"atoms": 48, "thickness_A": 11.8, "surface_cell": {"a": 4.39, "b": 9.82, "gamma": 90.0}}}, "values": {"mean_surface_energy_J_per_m2": null, "work_function_eV": [4.2, 3.89], "mean_tensile_surface_stress_averaged_over_directions_N_per_m": 5.9, "outer_atoms_move_out_from_slab_middle_A": [{"Ta": -0.4, "N": {"least": -0.23, "greatest": 0.04}, "Si": 0.61}, {"Ta": {"least": -0.34, "greatest": -0.24}, "N": {"least": -0.15, "greatest": -0.04}}]}, "ground_state": {"method": "r²SCAN", "program": "dft", "energy_above_hull_meV_per_atom": 782, "magnetic_order": "none"}, "notes_on_the_results": {"notes": ["Relaxed in a learned potential, the crystal would itself distort in this face's cell. That may have lowered the surface energy by up to 1.64 J/m², so it isn't given as a value. The slab's free planes may have distorted too, so its other values are less sure.", "Relaxing moves Si atoms by up to 1.1 Å, so the values are of a face that has rearranged, and may no longer end as it was cut.", "The atoms of so soft a crystal can stay where the learned potential left them, with forces under the limit, so the outer atoms' moves are unsure."]}, "run_times": {"this_property": ["The learned potential PET-OMat, first guess at the structure, which DFT may not use (8 atoms): 8 s on 4 vCPUs (Intel Xeon).", "The learned potential PET-OMat, screening and relaxations of candidate slabs, 3 runs (at most 112 atoms): from 81 s (1 face) to 3.2 min (7 faces) on 16 vCPUs, summing to 6.2 min.", "r²SCAN relaxation in a fixed cell, 4 runs (cell with vacuum): from 64 s (48 atoms, 30 k-points, 8 steps) to 3.5 min (64 atoms, 27 k-points, 14 steps) on 16 vCPUs (AMD EPYC), summing to 9.4 min.", "r²SCAN single point, 4 runs (cell with vacuum): from 68 s (48 atoms, 72 k-points) to 81 s (64 atoms, 52 k-points) on 16 vCPUs (AMD EPYC), summing to 5.0 min.", "r²SCAN single point, 3 runs (8 atoms): from 20 s (2,574 k-points) to 74 s (2,664 k-points) on 4 vCPUs (AMD EPYC), summing to 2.1 min.", "Together these used 5.6 vCPU-hours.", "These runs were for 4 cuts of its faces together."]}}